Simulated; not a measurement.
{"material": "amorphous Si₂N₂O", "defect": "Nb in place of Si", "method": "These results are calculated by density functional theory, in the hybrid HSE06 unless a key names another functional. The film is modelled by 6 periodic cells, with no surface, which were chosen from 32 for a low energy, a wide gap and few dangling bonds. First the learned potential PET-MAD-S 1.6 quenched 1 from the melt at about 60 K/ps, with springs to keep hot anions from pairing; learned NEP potentials quenched 5 from the melt at about 4 K/ps and a chosen density, with springs against gas molecules, and the learned PET-MAD-S 1.6 annealed those. r²SCAN then aged each by keeping whichever of over 100 local disturbances lowered it, and r²SCAN+rVV10 relaxed it to zero stress. Plain r²SCAN then relaxed its atoms once more. Each site is a random Si atom of a cell. The film only relaxes about the defect, and isn't melted or annealed with it, so an impurity that was there during growth may be bonded otherwise. Our plane-wave PAW DFT code relaxed each charge at fixed volume and spin, first in r²SCAN (500 eV) from distorted starts and from the neighbouring charges' structures, and then in HSE06 (450 eV) from the best of those, at the k-point (¼, ¼, ¼), with Γ too for the band edges. Spin–orbit coupling and zero-point motion are left out. Charged cells have Kumagai and Oba's correction, and vertical levels that of Gake et al., both in our own code, with the film's dielectric constants from perturbation theory in r²SCAN, at Γ in one to three of its cells.", "known_error": "In our tests, mostly on vacancies, H and main-group guests in oxides and nitrides, a site's thermodynamic level in HSE06 moved by 0.05 eV in VASP at the same structures (root mean square), by 0.2 in a cell four times as large, and by 0.2 with 60% more starts, which moved a mean of six sites by 0.1. Most hardly moved, and a few by 1 eV or more. Those starts moved HSE06's vertical levels by 0.4 eV, and formation energies in both HSE06 and r²SCAN by 0.2, apart from two sites in Si₃N₄. Where we compared them, HSE06's gaps of such cells lay from about 1.5 eV under measured ones (SiO₂ and AlN) to about 1 over (Nb₂O₅), so whether a level near an edge is in a real film's gap isn't settled.", "check_against_measurements": "We found no measured level of an identified defect in an amorphous nitride. In HSE06, eleven vertical levels in amorphous oxides were 0.9 eV from measured absorption, photoemission and detrapping energies (root mean square), which misses our bar of 0.6, though an absorption also has the attraction that these leave out. The error in a change was 1.2 eV, against 2.1 for predicting none. HSE06's thermodynamic levels in two silicate glasses failed against redox potentials in melts: under 80% of pairs were in order, and changes were worse than predicting none. A melt compensates each charge and these cells don't, and the errors follow the defect's charge, by about 1 eV for each unit.", "definitions": "A level is the Fermi level at which two relaxed charges are equal in energy, whatever barrier lies between them. A vertical level keeps the atoms of its first charge, and has no attraction between electron and hole. Each method's edges are its own highest filled and lowest empty levels of the same cell with nothing added. They can be tail states, and they and the film's own traps can lie on the miscoordinated atoms that a fast quench leaves. U is the level at which a charge gains an electron less that at which it loses one. It is given only at sites where every carrier is on or beside the defect, and the spin on the Nb changes in both steps with no bond between anions made or broken, so its mean needn't be the difference of the mean levels. A carrier counts as spread if under about half of it lies in a sphere of 15 atoms' volume. So small a cell can't hold a shallow, hydrogen-like state. A state with no unpaired electron is spin-restricted. Each method has its own state of each charge, which is the lowest that it found, except that one with a spread carrier has to be 0.7 eV lower to count, and one with a carrier trapped elsewhere 0.5 eV. Charges that weren't tried can be lower, as the film itself can trap further carriers. A bond is any contact within 0.45 Å of the covalent radii's sum that no third atom bridges at over 80°. Formation energies have the Fermi level at the method's own valence edge, and exchange atoms with bcc Nb and Si. They leave out what the glass itself gained, where undoing the defect shows a gain. If the Nb held all the change, its formal valence would be the charge plus 4. An atom's spin or share is that in its Voronoi cell.", "charges_tried": ["+1", "0", "−1"], "site": "6 of 6", "place_angstrom": [7.42, 0.81, 9.34], "bonds_of_the_Si_that_was_there_in_r2scan": "N at 1.72, N at 1.72, N at 1.75, N at 1.79 Å", "the_host_cells_atoms_by_number_of_bonds_in_r2scan": {"N": {"3": 44}, "O": {"2": 20, "3": 2}, "Si": {"4": 42, "5": 2}}, "structure_before_relaxing_made_from_the_r2scan_host": {"lattice_angstrom": [[10.602, 0.083, -0.054], [0.084, 11.062, -0.032], [-0.054, -0.032, 10.816]], "positions_angstrom": {"N1": [1.18, 4.73, 6.43], "N2": [1.58, 5.72, 3.87], "N3": [7.95, 3.45, 2.6], "N4": [6.39, 2.63, 0.89], "N5": [0.71, 10.54, 4.69], "N6": [7.68, 6.04, 6.36], "N7": [5.09, 1.87, 3.32], "N8": [0.5, 0.35, 10.41], "N9": [1.75, 10.67, 7.6], "N10": [3.73, 3.99, 5.15], "N11": [10.57, 3.55, 3.62], "N12": [10.17, 7.51, 6.52], "N13": [0.47, 1.92, 6.33], "N14": [1.13, 6.64, 10.46], "N15": [5.77, 1.3, 9.47], "N16": [9.42, 2.08, 1.14], "N17": [5.32, 9.5, 9.59], "N18": [10.58, 5.58, 1.64], "N19": [3.13, 9.51, 5.32], "N20": [6.38, 7.42, 2.72], "N21": [7.07, 0.59, 7.64], "N22": [2.62, 10.17, 10.61], "N23": [6.09, 7.38, 8.45], "N24": [8.04, 8.15, 4.47], "N25": [5.72, 9.97, 3.44], "N26": [0.22, 8.9, 9.09], "N27": [7.38, 8.5, 0.16], "N28": [8.34, 10.9, 10.56], "N29": [8.08, 9.09, 7.98], "N30": [3.73, 8.57, 7.42], "N31": [8.54, 4.3, 10.58], "N32": [3.04, 10.73, 2.77], "N33": [9.77, 10.49, 6.89], "N34": [2.86, 6.34, 1.61], "N35": [1.71, 4.02, 0.22], "N36": [4.87, 0.29, 1.04], "N37": [4.46, 8.61, 1.33], "N38": [9.27, 6.07, 4.09], "N39": [8.59, 10.11, 2.65], "N40": [3.58, 7.42, 9.87], "N41": [3.68, 2.65, 10.72], "N42": [8.71, 1.93, 9.42], "N43": [9.44, 1.37, 3.97], "N44": [8.12, 6.32, 1.61], "O45": [0.46, 10.69, 2.09], "O46": [4.87, 2.58, 7.28], "O47": [5.35, 7.4, 5.78], "O48": [2.03, 2.79, 8.4], "O49": [5.41, 4.29, 3.02], "O50": [7.57, 10.56, 5.29], "O51": [3.0, 5.02, 9.05], "O52": [4.33, 0.14, 7.2], "O53": [5.16, 5.25, 7.16], "O54": [7.67, 3.92, 7.96], "O55": [6.46, 3.69, 5.6], "O56": [5.51, 6.3, 0.45], "O57": [1.63, 7.01, 8.02], "O58": [2.65, 6.65, 5.86], "O59": [9.03, 3.58, 5.77], "O60": [1.61, 8.43, 3.27], "O61": [1.81, 1.58, 1.53], "O62": [2.93, 3.52, 2.62], "O63": [3.9, 7.56, 3.81], "O64": [10.26, 3.92, 8.35], "O65": [10.0, 8.79, 0.72], "O66": [9.3, 6.73, 10.06], "Si67": [0.99, 6.46, 6.71], "Si68": [0.83, 3.27, 7.41], "Si69": [1.46, 5.56, 0.87], "Si70": [4.6, 0.22, 2.77], "Si71": [0.49, 0.11, 6.39], "Si72": [4.19, 3.35, 3.59], "Si73": [10.58, 5.25, 3.33], "Si74": [7.97, 6.9, 3.22], "Si75": [5.02, 3.87, 6.34], "Si76": [5.09, 8.48, 2.91], "Si77": [1.33, 10.3, 9.33], "Si78": [4.08, 7.1, 0.64], "Si79": [2.56, 2.9, 1.18], "Si80": [10.09, 2.6, 5.0], "Si81": [8.82, 3.58, 9.04], "Si82": [8.55, 9.61, 0.88], "Si83": [2.66, 3.58, 9.68], "Si84": [7.76, 4.31, 6.38], "Si85": [2.15, 9.88, 3.95], "Si86": [10.47, 7.86, 10.28], "Si87": [4.6, 8.18, 8.77], "Si88": [8.03, 3.11, 0.84], "Si89": [3.24, 10.12, 6.94], "Si90": [9.8, 8.94, 7.67], "Si91": [5.43, 1.14, 7.81], "Si92": [4.38, 9.95, 0.17], "Si93": [2.38, 5.04, 5.22], "Si94": [8.05, 10.49, 6.83], "Si95": [1.72, 11.09, 1.07], "Si96": [9.41, 2.57, 2.75], "Si97": [3.81, 7.97, 5.78], "Si98": [6.9, 8.67, 9.28], "Si99": [6.31, 2.99, 2.57], "Si100": [2.34, 6.48, 9.31], "Si101": [8.84, 7.02, 5.48], "Si102": [10.1, 10.91, 3.35], "Si103": [6.14, 6.57, 6.96], "Si104": [2.43, 7.05, 3.11], "Si105": [5.16, 1.74, 0.12], "Si106": [7.42, 9.69, 3.92], "Si107": [9.22, 5.72, 0.52], "Si108": [6.75, 7.16, 1.07], "Si109": [9.57, 1.02, 10.62], "Nb110": [7.42, 0.81, 9.34]}}, "gap_in_hse06_ev": 4.62, "gap_in_r2scan_ev": 3.67, "levels": [{"charges": "+1/0", "above_valence_edge_in_hse06_ev": 1.94, "below_conduction_edge_in_hse06_ev": 2.68, "above_valence_edge_in_r2scan_ev": 1.39}, {"charges": "0/−1", "above_valence_edge_in_hse06_ev": 2.12, "below_conduction_edge_in_hse06_ev": 2.5, "above_valence_edge_in_r2scan_ev": 1.5}], "vertical_levels": [{"from_charge": "+1", "to_charge": "0", "above_valence_edge_in_hse06_ev": 2.82, "below_conduction_edge_in_hse06_ev": 1.8}, {"from_charge": "0", "to_charge": "+1", "above_valence_edge_in_hse06_ev": 1.16, "below_conduction_edge_in_hse06_ev": 3.46}, {"from_charge": "0", "to_charge": "−1", "above_valence_edge_in_hse06_ev": 4.22, "below_conduction_edge_in_hse06_ev": 0.4}, {"from_charge": "−1", "to_charge": "0", "above_valence_edge_in_hse06_ev": 0.81, "below_conduction_edge_in_hse06_ev": 3.81}], "u_by_charge_in_hse06_ev": {"0": 0.18}, "states_in_hse06": [{"charge": "+1", "unpaired_electrons": 0, "lowest_of_the_charges_tried_at_fermi_levels": "below 1.94 eV", "formation_energy_in_r2scan_ev": -0.88, "correction_included_in_hse06_ev": 0.4, "bonds_of_the_added_Nb": "N at 1.95, N at 2.00, N at 2.00, N at 2.01, N at 2.63, N at 2.76 Å", "unpaired_electrons_tried_in_either_method": [0], "starts": {"HSE06": 1, "r²SCAN": 8}, "largest_force_ev_per_angstrom": 0.023, "relaxed_positions_of_atoms_that_moved_over_0.15_angstrom": {"N3": [8.12, 3.71, 2.29], "N7": [5.3, 1.99, 3.27], "N8": [0.35, 0.42, 10.19], "N14": [0.91, 6.47, 10.34], "N15": [5.48, 1.18, 9.43], "N16": [9.38, 1.94, 1.09], "N17": [5.06, 9.62, 9.74], "N18": [10.48, 5.39, 1.76], "N19": [3.05, 9.38, 5.42], "N20": [6.39, 7.58, 2.73], "N21": [6.79, 0.24, 7.7], "N22": [2.43, 10.24, 10.65], "N28": [8.38, 10.71, 10.71], "N30": [3.89, 8.59, 7.5], "N32": [3.25, 10.85, 3.1], "N34": [2.66, 6.39, 1.58], "N37": [4.31, 8.65, 1.41], "N39": [8.67, 9.98, 2.69], "N42": [8.43, 2.0, 9.58], "O49": [5.48, 4.39, 2.88], "O52": [4.17, 0.26, 7.08], "O56": [5.41, 6.35, 0.55], "O65": [9.98, 8.53, 0.69], "O66": [9.02, 7.07, 9.41], "Si69": [1.26, 5.51, 0.86], "Si70": [4.72, 0.31, 2.88], "Si72": [4.32, 3.41, 3.53], "Si82": [8.65, 9.44, 0.98], "Si86": [10.36, 7.77, 10.12], "Si87": [4.69, 8.19, 8.91], "Si88": [8.04, 2.81, 0.35], "Si92": [4.14, 10.0, 0.32], "Si95": [1.4, 11.23, 0.82], "Si98": [7.64, 7.9, 9.19], "Si99": [6.43, 3.15, 2.39], "Si107": [8.87, 5.04, 1.23], "Si109": [9.39, 0.95, 10.49], "Nb110": [6.65, -0.37, 9.62]}}, {"charge": "0", "unpaired_electrons": 1, "carriers": "on or beside the defect", "lowest_of_the_charges_tried_at_fermi_levels": "above 1.94 eV and below 2.12 eV", "formation_energy_in_r2scan_ev": 0.51, "bonds_of_the_added_Nb": "N at 2.01, N at 2.01, N at 2.02, N at 2.10, N at 2.53 Å", "atoms_with_most_spin": [{"atom": "Nb110", "spin": 0.7}], "unpaired_electrons_tried_in_either_method": [1], "starts": {"HSE06": 1, "r²SCAN": 12}, "largest_force_ev_per_angstrom": 0.046, "relaxed_positions_of_atoms_that_moved_over_0.15_angstrom": {"N3": [8.11, 3.72, 2.3], "N7": [5.3, 1.99, 3.26], "N8": [0.35, 0.45, 10.17], "N12": [10.32, 7.51, 6.4], "N14": [0.87, 6.46, 10.34], "N15": [5.38, 1.21, 9.4], "N17": [4.98, 9.59, 9.79], "N18": [10.46, 5.4, 1.77], "N19": [3.04, 9.35, 5.42], "N21": [6.8, 0.13, 7.78], "N22": [2.38, 10.22, 10.68], "N28": [8.44, 10.71, 10.71], "N29": [8.24, 8.83, 7.7], "N30": [3.87, 8.57, 7.5], "N32": [3.25, 10.86, 3.13], "N34": [2.64, 6.38, 1.58], "N37": [4.27, 8.64, 1.44], "N42": [8.43, 2.03, 9.58], "O46": [5.08, 2.54, 7.1], "O49": [5.45, 4.39, 2.85], "O52": [4.2, 0.23, 7.03], "O55": [6.55, 3.84, 5.47], "O56": [5.41, 6.37, 0.55], "O58": [2.76, 6.56, 5.93], "O65": [10.0, 8.53, 0.7], "O66": [8.97, 7.11, 9.44], "Si69": [1.24, 5.52, 0.87], "Si70": [4.72, 0.31, 2.88], "Si72": [4.32, 3.4, 3.53], "Si78": [3.94, 7.13, 0.7], "Si82": [8.67, 9.45, 0.98], "Si86": [10.32, 7.78, 10.11], "Si87": [4.67, 8.2, 8.93], "Si88": [8.04, 2.82, 0.33], "Si90": [9.96, 8.9, 7.52], "Si92": [4.08, 9.99, 0.34], "Si95": [1.36, 11.24, 0.81], "Si98": [7.62, 8.01, 9.13], "Si99": [6.42, 3.15, 2.38], "Si107": [8.86, 5.06, 1.23], "Si109": [9.39, 0.96, 10.48], "Nb110": [6.57, -0.36, 9.81]}}, {"charge": "−1", "unpaired_electrons": 0, "carriers": "on or beside the defect", "lowest_of_the_charges_tried_at_fermi_levels": "above 2.12 eV", "formation_energy_in_r2scan_ev": 2.01, "correction_included_in_hse06_ev": 0.09, "bonds_of_the_added_Nb": "N at 1.98, N at 2.01, N at 2.09, N at 2.17, N at 2.27, Si at 2.58 Å", "unpaired_electrons_tried_in_either_method": [0, 2], "starts": {"HSE06": 1, "r²SCAN": 21}, "largest_force_ev_per_angstrom": 0.042, "relaxed_positions_of_atoms_that_moved_over_0.15_angstrom": {"N3": [8.1, 3.73, 2.3], "N7": [5.34, 1.96, 3.27], "N8": [0.36, 0.46, 10.17], "N12": [10.4, 7.52, 6.31], "N14": [0.76, 6.48, 10.34], "N15": [5.48, 1.04, 9.46], "N17": [4.97, 9.47, 9.85], "N18": [10.43, 5.42, 1.8], "N19": [3.03, 9.34, 5.45], "N20": [6.25, 7.36, 2.87], "N21": [6.88, -0.03, 7.81], "N22": [2.38, 10.19, 10.68], "N27": [7.14, 8.84, 0.58], "N28": [8.48, 10.73, 10.75], "N29": [8.31, 8.64, 7.19], "N32": [3.26, 10.92, 3.21], "N34": [2.59, 6.4, 1.59], "N37": [4.21, 8.63, 1.52], "N39": [8.72, 10.11, 2.76], "N40": [3.44, 7.37, 9.93], "N42": [8.48, 2.07, 9.57], "N44": [8.07, 6.52, 1.63], "O46": [5.17, 2.44, 7.15], "O49": [5.46, 4.35, 2.85], "O50": [7.68, 10.73, 5.22], "O55": [6.56, 3.78, 5.48], "O56": [5.41, 6.46, 0.53], "O58": [2.78, 6.51, 5.96], "O65": [9.94, 8.58, 0.71], "O66": [8.81, 7.32, 9.41], "Si67": [1.13, 6.4, 6.63], "Si69": [1.19, 5.54, 0.87], "Si70": [4.72, 0.29, 2.89], "Si72": [4.35, 3.35, 3.54], "Si73": [10.54, 5.3, 3.5], "Si75": [5.15, 3.78, 6.29], "Si78": [3.92, 7.13, 0.72], "Si82": [8.63, 9.52, 1.1], "Si86": [10.2, 7.84, 10.1], "Si87": [4.64, 8.13, 8.93], "Si88": [8.05, 2.84, 0.33], "Si90": [10.04, 8.9, 7.4], "Si91": [5.48, 0.96, 7.8], "Si92": [4.08, 9.95, 0.38], "Si94": [8.08, 10.36, 6.75], "Si95": [1.38, 11.24, 0.8], "Si96": [9.46, 2.65, 2.63], "Si98": [7.57, 8.25, 8.76], "Si99": [6.43, 3.12, 2.38], "Si100": [2.17, 6.46, 9.36], "Si101": [8.8, 7.2, 5.61], "Si107": [8.82, 5.11, 1.25], "Si108": [6.64, 7.33, 1.19], "Si109": [9.4, 0.98, 10.48], "Nb110": [6.65, -0.63, 9.89]}}]}